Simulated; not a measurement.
{"formula": "Na2O2", "space_group": "P-62m", "property": "effective masses", "method": {"name": "r²SCAN without spin–orbit coupling or phonons, as the bare bands' conductivity masses, averaged over each edge's carriers at 300 K", "program": "The DFT code and BoltzTraP2 26.3.1", "known_error": "We have no test on bands as narrow as its holes', whose masses depend strongly on the functional, and whose real carriers often hop as small polarons, while in our tests the electrons' masses of 12 semiconductors were 8% off HSE06's."}, "notes": ["A carrier's mass is the harmonic mean over directions.", "The distance to the next band is the least at one k-point, among the states within 0.1 eV of the edge.", "The remaining notes are on the crystal's structure and ground state.", "The gap in r²SCAN is typically 20 to 30% too narrow, by our tests."], "values": {"electron_mass_mₑ": 0.74, "electron_masses_by_direction_mₑ": {"in the ab plane": 1.3, "along c": 0.4}, "electron_density_of_states_mass_mₑ": 0.85, "effective_density_of_conduction_states_at_300_K_per_cm3": 2e+19, "conduction_bottom_at": "A", "distance_to_the_next_conduction_band_eV": 0.57, "hole_mass_mₑ": 3.5, "hole_masses_by_direction_mₑ": {"in the ab plane": 5.2, "along c": 2.2}, "hole_density_of_states_mass_mₑ": 5.8, "effective_density_of_valence_states_at_300_K_per_cm3": 3.5e+20, "valence_top_at": "Γ", "distance_to_the_next_valence_band_eV": 0.0}, "structure": {"cell": {"a": 6.156, "c": 4.435}, "sites": [["Na", "3f", 0.2999, 0, 0], ["Na", "3g", 0.6343, 0, 0.5], ["O", "2e", 0, 0, 0.3289], ["O", "4h", "1/3", "2/3", 0.1732]], "relaxed_in": "r²SCAN", "starting_structure": "a measured one from the Crystallography Open Database"}, "ground_state": {"method": "r²SCAN", "program": "dft", "energy_above_hull_meV_per_atom": 0, "magnetic_order": "none"}, "notes_on_the_results": {"notes": ["Two bands meet at the valence top."]}, "run_times": {"this_property": ["r²SCAN single point with band energies, 2 runs (12 atoms, 80 k-points): 11 s (bands at 48 k-points) and 13 s (bands at 75 k-points) on 4 vCPUs (AMD EPYC).", "r²SCAN single point with band energies, 3 runs (12 atoms, 80 k-points): from 8 s (bands at 167 k-points) to 9 s (bands at 320 k-points) on 16 vCPUs (AMD EPYC), summing to 25 s.", "BoltzTraP2, band interpolation and Boltzmann transport (12 atoms, 6 bands, 250 irreducible k-points): 6 s on 4 vCPUs (AMD EPYC).", "Together these used 8.7 vCPU-minutes."]}}